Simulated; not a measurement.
{"reaction": "Hf(iBu)(OMe)3 → HfH(OMe)3 + Me2C=CH2", "what": "β-Hydride elimination from iBu in isobutyltrimethoxohafnium, in the gas", "ligands": {"iBu": "isobutyl", "OMe": "methoxo"}, "about": "Each species is calculated as one uncharged molecule in vacuum, in its lowest form found, whatever its form in a real solid, liquid or vapour. Molecules are chosen to fill series, and some have never been made.", "series": ["β-Hydride elimination from iBu in M(iBu)(OMe)3, in the gas", "β-Hydride elimination from X in Hf(OMe)3X, in the gas", "β-Hydride elimination from iBu in Hf(iBu)Z3, in the gas"], "method": {"program": "The DFT code, in Gaussian basis sets, with all electrons and scalar relativity (X2C).", "structures": "Shapes, conformers and spins were searched with the learned potential OrbMol-v2. The lowest few of each spin were then relaxed in PBE0-D3(BJ), which also gave the harmonic vibrations. That used x2c-TZVPPall on C and H, and the energies' basis on other atoms.", "energies": "Single points on those structures, each with a search for lower electronic states, in x2c-TZVPPall (quadruple zeta from K on) with added diffuse functions, and with no counterpoise correction. Open shells are unrestricted, and so is a singlet where that lowers it. Each species has the spin that is lowest in ωB97M-V, which is the main method. ωB97M(2) is a double hybrid.", "CCSD(T)": "On restricted Hartree–Fock orbitals, in x2c-TZVPPall, plus MP2's change on going to x2c-QZVPPall with added diffuse functions. Hf to Hg instead have cc-pwCVTZ-PP and cc-pwCVQZ-PP, with core potentials. The valence is correlated, with any shells just under it, and the rest is frozen. It isn't extrapolated to a complete basis.", "thermal_terms": "An ideal gas at 1 bar, of rigid rotors with PBE0-D3(BJ)'s unscaled harmonic vibrations. The entropy of modes under about 100 cm⁻¹ is damped by Grimme's formula. Only one conformer counts, so entropies and free energies of floppy molecules are rough. All the methods share these terms, and the spin–orbit shift.", "charges_and_bond_orders": "Intrinsic charges and spin populations come from the DFT code's own form of intrinsic atomic orbitals, and bond orders are Wiberg–Mayer indices in similar orbitals.", "spin_orbit_coupling": "Its shift is that of self-consistent two-component PBE0, in a triple-zeta basis with spin–orbit core potentials on heavy atoms. A light degenerate radical has its first-order lowering instead, and a free F, Cl or Br atom has its hydride's shift plus that lowering (an atom's from the DFT code's built-in PBE atom)."}, "check_against_measurements": "This kind of step is unchecked, as the check had no such case. On 16 measured enthalpies of reductive elimination (of H2, CH4, SiH4 or a halogen, mostly from groups 13 and 14), ωB97M-V is off by a mean of 11 kJ/mol (3.7%), and passes the marks that were set beforehand.", "check_of_the_search": "Of 139 random reactions that were searched again, with 2.5 times the effort and other random starts, 0 of 263 species and 2 of 32 saddles came out over 4 kJ/mol lower. The largest fall in a barrier was 41 kJ/mol (13%). The reaction enthalpies moved by a mean of 0.1 kJ/mol (0.04%). That leaves out 1 whose repeat hadn't ended.", "products_less_reactants": {"enthalpy_at_298_K_kJ_per_mol": {"ωB97M-V": 99.5, "PBE0-D3(BJ)": 108.6, "r²SCAN-D4": 102.4, "ωB97M(2)": 103.4, "CCSD(T)": 101.1}, "agreement": "The 5 values agree on its sign. They span 9 kJ/mol, or 9% of ωB97M-V's.", "its_parts_kJ_per_mol": {"ωB97M-V electronic energy": 115.0, "spin–orbit shift": 0.0, "PBE0-D3(BJ) zero-point energy": -15.8, "heating to 298 K": 0.2}, "PBE0-D3(BJ)_entropy_at_298_K_J_per_mol_K": 169, "ωB97M-V_Gibbs_energy_at_1_bar_kJ_per_mol": {"298 K": 49, "500 K": 12, "700 K": -25}, "D3(BJ)_dispersion's_part_of_PBE0's_value_kJ_per_mol": 17.6}, "barrier": {"path": "One step, in the reactant's spin, in which a hydrogen moves from the ligand's β carbon to the centre, through a four-membered ring. No other mechanism was searched, and one may be faster.", "search": "It's the lowest found in 40 tries with the learned potential OrbMol-v2, refined in PBE0-D3(BJ). Only the potential's own saddle, which lies close by, was followed downhill to both sides.", "check_against_measurements": "This reaction counts as unchecked, as the check had too few cases like it. A check on 9 measured activation energies (of β-hydride elimination from alkyls of B, Al and Ga, and of the decay of SiH4, Si2H6 and GeH4) missed its marks, as only 5 gave a saddle in PBE0. With ωB97M-V added for such saddles, 9 of the same cases give one, and ωB97M-V is off by a mean of 10 kJ/mol (6.3%), and most on Si2H6, whose saddle lies under its products. Its changes between like molecules are 83% off, and too few are clear for a verdict.", "from_the_separate_reactants_to_the_saddle_without_tunnelling": {"enthalpy_at_298_K_kJ_per_mol": {"ωB97M-V": 132.4, "PBE0-D3(BJ)": 130.6, "r²SCAN-D4": 121.1, "ωB97M(2)": 133.1, "CCSD(T)": 136.1}, "agreement": "The 5 values agree on its sign. They span 15 kJ/mol, or 11% of ωB97M-V's.", "its_parts_kJ_per_mol": {"ωB97M-V electronic energy": 146.3, "spin–orbit shift": 0.1, "PBE0-D3(BJ) zero-point energy": -12.7, "heating to 298 K": -1.3}, "PBE0-D3(BJ)_entropy_at_298_K_J_per_mol_K": -7, "ωB97M-V_Gibbs_energy_at_1_bar_kJ_per_mol": {"298 K": 134, "500 K": 135, "700 K": 136}, "D3(BJ)_dispersion's_part_of_PBE0's_value_kJ_per_mol": -0.6}, "saddle_in_PBE0-D3(BJ)": {"imaginary_wavenumber_cm⁻¹": 392, "breaking": [{"bond": "C–H", "length_Å": 1.735, "order": 0.26}, {"bond": "Hf–C", "length_Å": 2.459, "order": 0.35}], "forming": [{"bond": "Hf–H", "length_Å": 1.9, "order": 0.49}], "moving_hydrogen's_intrinsic_charge_e": -0.25, "centre's_intrinsic_charge_e": 1.45, "atoms_Å": "Hf 0.000 0.000 0.000; C 1.532 -3.166 0.753; C 1.979 -1.767 0.432; C 3.045 -1.208 1.332; C 1.888 -1.312 -0.871; H 2.355 -3.850 0.519; H 1.280 -3.278 1.807; H 0.672 -3.461 0.152; H 0.709 -1.081 1.394; H 3.975 -1.754 1.139; H 3.227 -0.153 1.127; H 2.788 -1.324 2.384; H 2.524 -0.502 -1.208; H 1.414 -1.926 -1.627; C -2.016 0.446 2.506; O -1.343 0.480 1.297; H -1.526 -0.233 3.213; H -3.049 0.106 2.366; H -2.050 1.443 2.960; C -1.491 -1.210 -2.660; O -1.057 -0.723 -1.442; H -0.732 -1.852 -3.126; H -2.404 -1.804 -2.536; H -1.713 -0.395 -3.357; C 1.180 3.008 -0.328; O 0.961 1.639 -0.293; H 1.079 3.394 -1.348; H 0.467 3.541 0.311; H 2.191 3.243 0.022"}}, "rates": {"method": "Transition-state theory for this one path, with no tunnelling or recrossing. It's capped where the step or its reverse would outrun the collisions of hard spheres 5 Å across. It's the forward rate alone, in the high-pressure limit, so a small molecule at a reactor's pressure can be far slower, and a surface far faster. The rates aren't checked against measurements, and an error of 10 kJ/mol changes one 8-fold at 300 °C. The methods share their entropies, whose error can be tenfold too, and isn't in the spread.", "200 °C": {"log10_of_the_rate_per_s": {"ωB97M-V": -1.9, "PBE0-D3(BJ)": -1.7, "r²SCAN-D4": -0.7, "ωB97M(2)": -2.0, "CCSD(T)": -2.3}, "spread_across_methods_in_powers_of_ten": 1.6, "in_ωB97M-V": {"set_by": "the saddle", "ΔH_kJ_per_mol": 132, "log10_of_the_prefactor_of_exp(−ΔH/RT)_per_s": 12.7}}, "300 °C": {"log10_of_the_rate_per_s": {"ωB97M-V": 0.7, "PBE0-D3(BJ)": 0.9, "r²SCAN-D4": 1.8, "ωB97M(2)": 0.7, "CCSD(T)": 0.4}, "spread_across_methods_in_powers_of_ten": 1.4, "in_ωB97M-V": {"set_by": "the saddle", "ΔH_kJ_per_mol": 132, "log10_of_the_prefactor_of_exp(−ΔH/RT)_per_s": 12.8}}, "400 °C": {"log10_of_the_rate_per_s": {"ωB97M-V": 2.6, "PBE0-D3(BJ)": 2.8, "r²SCAN-D4": 3.5, "ωB97M(2)": 2.6, "CCSD(T)": 2.3}, "spread_across_methods_in_powers_of_ten": 1.2, "in_ωB97M-V": {"set_by": "the saddle", "ΔH_kJ_per_mol": 132, "log10_of_the_prefactor_of_exp(−ΔH/RT)_per_s": 12.9}}}, "species": [{"species": "Hf(iBu)(OMe)3", "name": "isobutyltrimethoxohafnium", "formula": "C7H18HfO3", "spin": "singlet", "starts_relaxed": {"by the learned potential": 40, "by DFT, until clearly higher": 3}, "in_PBE0-D3(BJ)": {"bonds_to_the_centre": [{"ligand": "iBu", "count": 1, "distances_Å": {"Hf–C": 2.235}, "bond_order": 0.81, "relaxed_force_constant_N_per_m": 177, "ligand's_intrinsic_charge_e": -0.41}, {"ligand": "OMe", "count": 3, "distances_Å": {"Hf–O": 1.909}, "bond_order": 1.0, "relaxed_force_constant_N_per_m": 411, "ligand's_intrinsic_charge_e": -0.37}], "angles_degrees": {"C–Hf–O": [103, 106, 107], "O–Hf–O": [113]}, "centre's_charge_e": {"intrinsic": 1.51, "Bader": 2.56}, "dipole_moment_D": 1.66, "highest_filled_level_eV": -6.62, "orbital_gap_eV": 6.31, "zero_point_energy_kJ_per_mol": 641.3, "entropy_at_298_K_J_per_mol_K": 591, "strongest_harmonic_infrared_bands_[cm⁻¹,km/mol]": [[1224, 1290], [1268, 162], [3007, 356], [3074, 213], [3108, 124]], "atoms_Å": "Hf 0.000 0.000 0.000; C -0.456 -3.534 0.770; C 0.670 -3.221 -0.206; C 0.186 -3.365 -1.643; C 1.271 -1.837 0.049; H -1.303 -2.857 0.621; H -0.822 -4.556 0.639; H -0.126 -3.422 1.805; H 1.451 -3.979 -0.052; H -0.624 -2.661 -1.851; H 0.991 -3.160 -2.353; H -0.186 -4.374 -1.837; H 1.738 -1.822 1.046; H 2.098 -1.661 -0.655; C -2.146 -0.282 2.483; O -1.213 -0.164 1.465; H -3.119 0.107 2.168; H -1.826 0.274 3.371; H -2.273 -1.332 2.765; C -1.551 0.110 -2.903; O -0.877 0.022 -1.696; H -1.158 0.931 -3.513; H -1.440 -0.819 -3.471; H -2.620 0.284 -2.742; C 2.057 2.543 0.367; O 1.269 1.413 0.216; H 3.112 2.264 0.453; H 1.951 3.211 -0.494; H 1.777 3.099 1.267"}}, {"species": "HfH(OMe)3", "name": "hydridotrimethoxohafnium", "formula": "C3H10HfO3", "spin": "singlet", "starts_relaxed": {"by the learned potential": 32, "by DFT, until clearly higher": 1}, "in_PBE0-D3(BJ)": {"bonds_to_the_centre": [{"ligand": "H", "count": 1, "distances_Å": {"Hf–H": 1.851}, "bond_order": 0.82, "relaxed_force_constant_N_per_m": 164, "ligand's_intrinsic_charge_e": -0.36}, {"ligand": "OMe", "count": 3, "distances_Å": {"Hf–O": 1.904}, "bond_order": 1.02, "relaxed_force_constant_N_per_m": 418, "ligand's_intrinsic_charge_e": -0.36}], "angles_degrees": {"H–Hf–O": [105], "O–Hf–O": [113]}, "centre's_charge_e": {"intrinsic": 1.45, "Bader": 2.54}, "dipole_moment_D": 2.69, "highest_filled_level_eV": -7.58, "orbital_gap_eV": 7.27, "zero_point_energy_kJ_per_mol": 342.3, "entropy_at_298_K_J_per_mol_K": 470, "strongest_harmonic_infrared_bands_[cm⁻¹,km/mol]": [[576, 304], [1221, 1328], [1696, 309], [3013, 320], [3082, 204]], "atoms_Å": "Hf 0.000 0.000 0.000; H -0.645 -1.471 -0.921; C 1.922 -1.091 2.434; O 1.100 -0.710 1.383; H 2.919 -0.651 2.329; H 1.503 -0.771 3.393; H 2.029 -2.180 2.454; C -2.576 1.659 1.191; O -1.543 0.902 0.658; H -2.684 2.606 0.652; H -2.390 1.884 2.247; H -3.521 1.114 1.119; C 1.710 1.853 -2.109; O 0.972 1.016 -1.285; H 2.730 1.973 -1.730; H 1.768 1.435 -3.118; H 1.248 2.843 -2.174"}}, {"species": "Me2C=CH2", "name": "isobutene", "formula": "C4H8", "smiles": "C=C(C)C", "spin": "singlet"}], "run_times": ["search over shapes, conformers and spins, with the learned potential OrbMol-v2, 3 runs (12 to 29 atoms): 18 to 265 s each on 4 vCPUs (AMD EPYC, Intel Xeon).", "PBE0-D3(BJ) relaxations and vibrations, in the DFT code (29 atoms): 946 s on 16 vCPUs (AMD EPYC).", "single points in four functionals, with PBE0's charges and bond orders, in the DFT code, 2 runs (29 atoms): 137 to 218 s each on 16 vCPUs (AMD EPYC).", "PBE0-D3(BJ) relaxations and vibrations, in the DFT code (17 atoms): 128 s on 8 vCPUs (AMD EPYC).", "single points in four functionals, with PBE0's charges and bond orders, in the DFT code (17 atoms): 82 s on 8 vCPUs (AMD EPYC).", "PBE0-D3(BJ) relaxations and vibrations, in the DFT code (12 atoms): 16 s on 4 vCPUs (AMD EPYC).", "single points in four functionals, with PBE0's charges and bond orders, in the DFT code (12 atoms): 53 s on 4 vCPUs (AMD EPYC).", "PBE0 single points without and with spin–orbit coupling, in the DFT code, 3 runs (17 to 29 atoms): 7 to 44 s each on 8 vCPUs (AMD EPYC).", "CCSD(T) in a triple-zeta basis, and MP2 in a quadruple-zeta one, in the DFT code, 2 runs (29 atoms): 60 to 70 s each on one H200.", "CCSD(T) in a triple-zeta basis, and MP2 in a quadruple-zeta one, in the DFT code (17 atoms): 307 s on 16 vCPUs (AMD EPYC).", "PBE0 single points without and with spin–orbit coupling, in the DFT code (12 atoms): 4 s on 4 vCPUs (AMD EPYC).", "CCSD(T) in a triple-zeta basis, and MP2 in a quadruple-zeta one, in the DFT code (12 atoms): 16 s on 8 vCPUs (AMD EPYC).", "search for the saddle point, with the learned potential OrbMol-v2 (29 atoms): 680 s on 4 vCPUs (AMD EPYC).", "PBE0-D3(BJ) saddle search and vibrations, in the DFT code (29 atoms): 291 s on 16 vCPUs (AMD EPYC)."]}